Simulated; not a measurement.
{"formula": "CdNp4O12", "space_group": "P-1", "property": "band gap", "method": {"name": "HSE06, without phonons or spin–orbit coupling", "program": "dft", "known_error": "We have no test on such magnets, and in our tests on four magnetic dioxides of actinides HSE06 missed the measured gap by 0.3 eV on average."}, "notes": ["The least direct gap is taken within one spin.", "Spin–orbit coupling, which is left out, splits a partly filled f shell, and may change this gap markedly.", "Coordinates of k are in the reciprocal axes of the conventional cell.", "The remaining notes are on the crystal's structure and ground state.", "A partly filled 5f shell has several states in r²SCAN, and a calculation can end in one that is up to 0.1 eV per atom above the lowest, with another gap and another ranking of the magnetic orders. An order of the 5f electrons can distort a crystal far more here than it really does: in our tests it strained a cubic one by 3.5%.", "The ground state's moments on neptunium are the spins alone, without the orbital moments that spin–orbit coupling brings. The real moments on neptunium, and their order, may be quite different, or they may vanish.", "r²SCAN puts the filled 5f levels of neptunium too high and the empty ones too low, so the real gap may be much wider than r²SCAN's, as it was by 1.5 to 2 eV in our tests of three dioxides.", "r²SCAN can choose the wrong magnetic order, or give one to a crystal that really has none."], "values": {"band_gap_eV": 2.91, "gap_type": "indirect, but nearly direct", "valence_top_at": "zone-boundary point k = (0.5, −0.5, 0.5)", "conduction_bottom_at": "zone-boundary point k = (0.5, −0.5, 0)", "least_direct_gap_eV": 2.93, "least_direct_gap_at": "zone-boundary point k = (0.5, −0.5, 0.5)", "band_gap_with_spin_orbit_eV": null}, "structure": {"cell": {"a": 7.031, "b": 7.087, "c": 7.141, "alpha": 109.73, "beta": 108.53, "gamma": 108.59}, "sites": [["Cd", "1a", 0, 0, 0], ["Np", "1b", 0, 0, 0.5], ["Np", "1c", 0, 0.5, 0], ["Np", "1d", 0.5, 0, 0], ["Np", "1h", 0.5, 0.5, 0.5], ["O", "2i", 0.0017, 0.6848, 0.2631], ["O", "2i", 0.1814, 0.3808, 0.1749], ["O", "2i", 0.2168, 0.0122, 0.8248], ["O", "2i", 0.252, 0.1761, 0.4783], ["O", "2i", 0.3186, 0.81, 0.0812], ["O", "2i", 0.4238, 0.6883, 0.6894]], "relaxed_in": "r²SCAN", "starting_structure": "a calculated one from the Alexandria database"}, "ground_state": {"method": "r²SCAN", "program": "dft", "energy_above_hull_meV_per_atom": 48, "band_gap_eV": 0.98, "band_gap_with_spin_orbit_eV": 0.52, "magnetic_order": "ferrimagnetic"}, "notes_on_the_results": {"notes": ["Both edges belong to the majority spin.", "HSE06 with spin–orbit coupling isn't set up here for magnets. The change that the coupling makes in r²SCAN would leave a gap of 2.46 eV, but what it does to this partly filled shell there needn't hold in HSE06.", "The remaining notes are on the crystal's structure and ground state.", "The crystal's relaxation began in space group Immm with 17 atoms in the primitive cell, and didn't keep that symmetry."]}, "run_times": {"this_property": ["HSE06 single point with band energies, 2 runs (17 atoms, 3×3×3 k-mesh, bands at 8 k-points, spin-polarised): 13 to 21 min each on 16 vCPUs (Intel Xeon).", "PBEsol+U single point, 2 runs (17 atoms, 2×2×2 k-mesh, spin-polarised): 45 s to 2.0 min each on 4 vCPUs (Intel Xeon).", "PBEsol+U search for the lowest filling of the orbitals (17 atoms, 2×2×2 k-mesh, spin-polarised, light settings): 3.0 min on 4 vCPUs (Intel Xeon).", "Together these used 9.6 vCPU-hours."]}}